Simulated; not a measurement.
{"what": "the Si 2p and N 1s XPS lines at a defect", "defect": "interstitial Si", "place": "6.6 Å into the amorphous Si₃N₄ from interface 2, Si₃N₄ under SiO₂", "stack": "SiO₂ on Si₃N₄", "model": "The clean cell has 264 atoms and is 11.3 × 11.3 Å in the plane. It repeats 14 Å of amorphous Si₃N₄ and 12 Å of amorphous SiO₂, with no vacuum. The two glasses are one small, fully bonded network, of about 2.8 g/cm³ in the nitride and 2.3 in the oxide. 7% of the nitride's atoms are H, which its band edges and permittivity leave out. The cell is one of 48 networks that were annealed by switching bonds under a model of springs, with 11 H atoms on chosen sorts of site. The learned potential PET-MAD relaxed the lowest, and r²SCAN chose among eight for a low energy, a clean gap and a usual density. The cell was aged until 47 anneals and pushes with PET-MAD proposed nothing that r²SCAN put 0.01 eV lower. r²SCAN then relaxed its atoms and its period. A real interface has many local structures, and this is only one.", "method": "XPS binding energies by ΔSCF in VASP 6.6.1, with plane waves to 420 eV and PAW potentials, in the screened hybrid HSE06, the meta-GGA r²SCAN and the GGA PBEsol, each self-consistent. A binding energy is the total energy with one core electron taken from one atom, less the ground state's, with the atoms held. The valence electrons relax about the hole. The hole is spherical and has no spin, and the other core electrons are frozen, so there are no multiplets, spin–orbit splittings, satellites or widths. The structures were relaxed beforehand in our DFT code's HSE06. The runs have the one k-point (¼, ¼, ¼). The electron leaves the cell, and the hole's periodic images are removed by this study's own solution of Komsa and Pasquarello's model, with the layers' calculated optical permittivities. That leaves a lone hole at its nearest interface, with the thick layer on each side going on for ever, and with any layer of under 8.5 Å between them as it is. No layer has free carriers. The defect has the lowest form that a search found near its site, from starts that were built by rule or proposed by learned potentials. It's named as it was built, and its bonds show what it became. Only a few of the added and near atoms have a hole. Most near ones were picked for a bond to an added atom or for the largest change of their potential in our DFT code, so they aren't typical. Each charge has the spin that a search for lower electronic states found in our DFT code, and keeps it with the hole. Of the charges that stayed at the defect, those given are up to three that HSE06 has lowest as the Fermi level crosses the gap of amorphous Si₃N₄, with the one at its top, and the neutral one of a bare O vacancy. None under −4 was tried, and those over +4 only for some impurities and added protons. The defect's own images are removed by that model too, with static permittivities, and its cell is lined up with the clean stack at the far atoms. The PAW files are H, N, O and Si_GW. VASP's warning from BRMIX comes once, as a charged cell's run starts from neutral atoms' densities, and is harmless there. Where mixing didn't settle, a run went on by direct minimisation, and any error from FEXCP is that first try's.", "known_errors": "Against measurements, this study's HSE06 values (r²SCAN's at metals) were off on average by 0.32 eV (28.4%) in 55 shifts of atoms at interfaces or defects (with the right sign in 50 of the 51 of 0.3 eV or more), 0.33 eV (12.1%) in 16 shifts between layers (with the right sign in 16 of the 16 of 0.3 eV or more) and 0.42 eV (42% of a typical shift of 1 eV) in 38 lines counted from another element's or from a metal's Fermi level. Our marks are 25% with nine right signs in ten for each of the first two groups, and 0.5 eV for the third. By those, the first misses. Without GeO₂'s values, whose miss led us to change Ge's PAW file, the first group was 0.29 eV (26.6%) off, and the first misses. 49 more measured values have no calculated one. A measured peak's assignment to a bonding is itself often inferred, and some were measured on another shell, as Ga's and Ge's 3d. Of the shifts in the first two groups, Si's 36 were 0.20 eV (10.8%) off. As a test of the frozen core, HSE06's shifts between gas molecules were set against all-electron ΔSCF in PySCF: Si 2p was, on average over 5 shifts, 0.26 eV (12%) too large; N 1s was, on average over 5 shifts, 0.07 eV (2%) off. In r²SCAN, a cell of twice the area moved six shifts in three clean stacks by up to 0.04 eV (4% of a shift of 1 eV), and a 4 × 4 mesh of k-points by up to 0.01. A shift between two layers includes this model's interface dipole. Its error can only be judged from the band offsets, which have the functional's own error too. In our DFT code's HSE06 its barrier for holes from amorphous Si₃N₄ into amorphous SiO₂, as a mean over its interfaces, is 0.28 eV (11%) under one laboratory's measurement. Over this study's defects the size checks average 0.02, 0.03 and 0.07 eV at charges 0, ±1 and ±2 (about 9, 3 and 6% of the initial-state changes), though far-reaching forms have none. At ±3 and ±4, where few have one, the correction for the defect's images averages 0.4 eV (25%). No higher charge has one, so those are the least sure. ", "notes": ["With the defect in charge +2, the stack's own bond N84–H85 has broken; 8 bonds beyond the defect's own atoms have formed or broken, so the changes include a rearrangement of the stack.", "With the defect in charge 0, the stack's own bond N84–H85 has broken; 7 bonds beyond the defect's own atoms have formed or broken, so the changes include a rearrangement of the stack.", "With the defect in charge −2, the stack's own bond N84–H85 has broken; 11 bonds beyond the defect's own atoms have formed or broken, so the changes include a rearrangement of the stack."], "conventions": "A shift is positive where the binding energy is higher, and counts from a layer's mean line in the clean stack: Si 2p and N 1s from that of the amorphous Si₃N₄. A mean line is that of the layer's regular inner atoms, with their mean initial state and the mean screening of up to three of them. A shift's initial-state part is that of the core's Kohn–Sham level in the ground state, and its final-state part is the rest, which comes from how the hole is screened. Each binding energy is calculated as a difference from the same line in a gas, and put on an absolute scale by the measured Si 2p at 107.3 eV in SiH₄ (as given in Ozaki, arXiv:1607.05544, 2016) and N 1s at 405.56 eV in NH₃ (as given in Huang, J. Chem. Theory Comput., 20, 7990, 2024). A shift uses no measured value. The valence edge of amorphous Si₃N₄ is its bulk's, at the layer's middle in the clean stack, in each functional's own bands, and a crystal's includes spin–orbit coupling. Its distance from this cell's last filled level is our DFT code's, with r²SCAN's for PBEsol. A measurement from the Fermi level is higher by that level's height over the edge. An IAO charge is an atom's charge in our DFT code's intrinsic atomic orbitals, in HSE06, without the hole. Atoms keep their numbers in the clean stack. A depth counts from the plane that divides two layers, which an interface's own atoms can lie on either side of. Both interfaces are Si₃N₄ under SiO₂. Added atoms follow the last. A change is an atom's binding energy with the defect, less its own in the clean stack. Places in Å count from the defect's centre, with z across the layers. In the model of the images the defect is three Gaussian charges of either sign, at that centre and 4 Å above and below it, which add up to its own and are fitted to the far atoms' levels. A size check is what a cell of twice the area, relaxed again, would add to a line's initial-state part, going by the potential at that atom in our DFT code's HSE06. The values don't include it.", "mean_lines_of_the_clean_stack": [{"line": "Si 2p", "layer": "amorphous Si₃N₄", "inner_atoms": 32, "of_which_a_hole_counts_in_the_mean": 3, "shift_eV": "the zero", "Si 2p binding energy from the valence edge of amorphous Si₃N₄, eV": {"HSE06": 100.42, "r²SCAN": 100.98, "PBEsol": 101.09}, "standard_deviation_of_their_initial_state_shifts_in_PBEsol_eV": 0.3, "slope_of_the_layer's_initial_state_shifts_along_z_in_PBEsol_eV_per_nm": 0.0, "part of the line that is screening by the other layers, in the continuum model, eV": 0.04}, {"line": "N 1s", "layer": "amorphous Si₃N₄", "inner_atoms": 42, "of_which_a_hole_counts_in_the_mean": 3, "shift_eV": "the zero", "N 1s binding energy from the valence edge of amorphous Si₃N₄, eV": {"HSE06": 395.91, "r²SCAN": 396.47, "PBEsol": 396.85}, "standard_deviation_of_their_initial_state_shifts_in_PBEsol_eV": 0.38, "slope_of_the_layer's_initial_state_shifts_along_z_in_PBEsol_eV_per_nm": 0.0, "part of the line that is screening by the other layers, in the continuum model, eV": 0.05}, {"line": "Si 2p", "layer": "amorphous SiO₂", "inner_atoms": 17, "of_which_a_hole_counts_in_the_mean": 3, "shift_eV": {"HSE06": 1.57, "r²SCAN": 1.61, "PBEsol": 1.51}, "Si 2p binding energy from the valence edge of amorphous Si₃N₄, eV": {"HSE06": 101.99, "r²SCAN": 102.59, "PBEsol": 102.6}, "standard_deviation_of_their_initial_state_shifts_in_PBEsol_eV": 0.21, "slope_of_the_layer's_initial_state_shifts_along_z_in_PBEsol_eV_per_nm": 0.02, "part of the line that is screening by the other layers, in the continuum model, eV": -0.1}], "the_same_atoms_in_the_clean_stack": [{"atom": "N84", "place": "6.7 Å into the amorphous Si₃N₄ from interface 2", "bonds_angstrom": {"H85": 1.013, "Si156": 1.672, "Si152": 1.679}, "bond_angles_degrees": [111, 117, 131], "iao_charge": -1.05, "N 1s shift, eV": {"HSE06": -0.02, "r²SCAN": 0.03, "PBEsol": -0.04}, "parts_of_PBEsol's_shift_eV": {"initial_state": -0.51, "final_state": 0.47}}, {"atom": "Si118", "place": "6.0 Å into the amorphous Si₃N₄ from interface 1", "bonds_angstrom": {"N30": 1.712, "N11": 1.724, "N27": 1.736, "N40": 1.776}, "iao_charge": 1.47, "Si 2p shift, eV": {"HSE06": 0.01, "r²SCAN": 0.02, "PBEsol": 0.02}, "parts_of_PBEsol's_shift_eV": {"initial_state": 0.03, "final_state": -0.01}}], "with_the_defect": [{"charge": "+2", "net_spin_moment_mu_B": 0, "Fermi levels at which our DFT code's HSE06 has it lowest of the charges that stayed at the defect, in eV over the valence edge of amorphous Si₃N₄ where that layer comes nearest, in a gap of 4.44 eV": [0.75, 1.79], "place": "6.8 Å into the amorphous Si₃N₄ from interface 2", "new_bonds_angstrom": {"N27–Si265": 1.79, "N38–Si99": 1.82, "N50–Si265": 1.71, "N84–Si265": 1.73, "H85–Si152": 1.46, "Si158–O260": 1.69}, "broken_bonds_angstrom": {"N27–Si151": 3.36, "N38–Si152": 2.73, "N50–Si99": 3.13, "N54–Si158": 3.59, "N84–H85": 2.51}, "atoms_with_a_hole": [{"atom": "Si265", "which": "added", "place": "6.8 Å into the amorphous Si₃N₄ from interface 2", "bonds_angstrom": {"N50": 1.706, "N84": 1.729, "N27": 1.79, "N54": 1.801}, "iao_charge": 1.51, "Si 2p shift, eV": {"HSE06": 1.21, "r²SCAN": 1.21, "PBEsol": 1.17}, "parts_of_PBEsol's_shift_eV": {"initial_state": 1.19, "final_state": -0.02}, "size_check_eV": 0.06}, {"atom": "N84", "which": "bonded to the added Si", "place": "6.4 Å into the amorphous Si₃N₄ from interface 1", "bonds_angstrom": {"Si156": 1.668, "Si265": 1.729, "Si152": 1.752}, "bond_angles_degrees": [106, 111, 134], "iao_charge": -1.12, "N 1s shift, eV": {"HSE06": 0.72, "r²SCAN": 0.72, "PBEsol": 0.7}, "parts_of_PBEsol's_shift_eV": {"initial_state": 0.58, "final_state": 0.12}, "change_eV": {"HSE06": 0.73, "r²SCAN": 0.69, "PBEsol": 0.74}, "parts_of_PBEsol's_change_eV": {"initial_state": 1.09, "final_state": -0.35}, "size_check_eV": 0.07}, {"atom": "Si118", "which": "2.8 Å from the defect's centre", "place": "6.2 Å into the amorphous Si₃N₄ from interface 1", "bonds_angstrom": {"N30": 1.696, "N11": 1.71, "N27": 1.712, "N40": 1.745}, "iao_charge": 1.46, "Si 2p shift, eV": {"HSE06": 0.46, "r²SCAN": 0.48, "PBEsol": 0.47}, "parts_of_PBEsol's_shift_eV": {"initial_state": 0.46, "final_state": 0.01}, "change_eV": {"HSE06": 0.45, "r²SCAN": 0.45, "PBEsol": 0.45}, "parts_of_PBEsol's_change_eV": {"initial_state": 0.42, "final_state": 0.03}, "size_check_eV": 0.07}], "near_atoms_angstrom": {"Si265": [0.0, 0.0, 0.0], "N50": [-1.25, 1.12, -0.31], "N84": [-0.71, -1.49, 0.52], "N27": [1.12, 0.5, 1.3], "N54": [0.56, -0.11, -1.71], "Si168": [-2.6, 0.22, -0.9], "N1": [-1.93, -1.13, -1.69], "Si118": [2.71, 0.28, 0.71], "Si152": [-1.24, -2.45, -0.85], "Si99": [-0.69, -0.67, -2.81], "Si131": [-1.34, 2.64, 0.32], "Si165": [2.14, 0.45, -2.13], "Si156": [-0.4, -2.56, 1.76], "Si111": [1.01, 1.99, 2.33], "N40": [2.91, 1.18, -0.78], "N2": [0.12, 2.96, 1.28], "H85": [0.03, -2.98, -1.36]}, "PBEsol's initial-state changes of the near atoms' lines, with no hole, eV": {"N50 1s": 0.32, "N84 1s": 1.09, "N27 1s": 1.26, "N54 1s": 0.81, "Si168 2p": 0.76, "N1 1s": 1.12, "Si118 2p": 0.42, "Si152 2p": 0.48, "Si99 2p": 1.0, "Si131 2p": 0.11, "Si165 2p": 0.32, "Si156 2p": 1.0, "Si111 2p": 1.17, "N40 1s": 0.18, "N2 1s": 0.31}}, {"charge": "0", "net_spin_moment_mu_B": 0, "place": "6.6 Å into the amorphous Si₃N₄ from interface 2", "new_bonds_angstrom": {"N50–Si265": 1.76, "N54–Si265": 1.79, "N84–Si265": 1.77, "H85–Si152": 1.46, "Si118–Si265": 2.4, "Si158–O260": 1.7}, "broken_bonds_angstrom": {"N38–Si152": 2.78, "N50–Si99": 3.1, "N54–Si158": 3.39, "N84–H85": 2.5}, "atoms_with_a_hole": [{"atom": "Si265", "which": "added", "place": "6.6 Å into the amorphous Si₃N₄ from interface 2", "bonds_angstrom": {"N50": 1.764, "N84": 1.769, "N54": 1.788, "Si118": 2.4}, "iao_charge": 1.0, "Si 2p shift, eV": {"HSE06": -1.35, "r²SCAN": -1.35, "PBEsol": -1.21}, "parts_of_PBEsol's_shift_eV": {"initial_state": -0.96, "final_state": -0.25}, "size_check_eV": 0.02}, {"atom": "N84", "which": "bonded to the added Si", "place": "6.5 Å into the amorphous Si₃N₄ from interface 1", "bonds_angstrom": {"Si156": 1.681, "Si152": 1.713, "Si265": 1.769}, "bond_angles_degrees": [110, 111, 132], "iao_charge": -1.12, "N 1s shift, eV": {"HSE06": -0.56, "r²SCAN": -0.54, "PBEsol": -0.51}, "parts_of_PBEsol's_shift_eV": {"initial_state": -0.56, "final_state": 0.05}, "change_eV": {"HSE06": -0.55, "r²SCAN": -0.57, "PBEsol": -0.47}, "parts_of_PBEsol's_change_eV": {"initial_state": -0.05, "final_state": -0.42}, "size_check_eV": 0.05}, {"atom": "Si118", "which": "bonded to the added Si", "place": "6.2 Å into the amorphous Si₃N₄ from interface 1", "bonds_angstrom": {"N11": 1.789, "N30": 1.84, "N27": 1.852, "N40": 1.875, "Si265": 2.4}, "iao_charge": 1.21, "Si 2p shift, eV": {"HSE06": -0.69, "r²SCAN": -0.71, "PBEsol": -0.64}, "parts_of_PBEsol's_shift_eV": {"initial_state": -0.32, "final_state": -0.32}, "change_eV": {"HSE06": -0.7, "r²SCAN": -0.73, "PBEsol": -0.65}, "parts_of_PBEsol's_change_eV": {"initial_state": -0.36, "final_state": -0.29}, "size_check_eV": 0.0}], "near_atoms_angstrom": {"Si265": [0.0, 0.0, 0.0], "N50": [-1.34, 1.14, -0.16], "N84": [-0.81, -1.45, 0.6], "N54": [0.35, -0.08, -1.75], "Si118": [2.15, 0.41, 0.98], "Si165": [1.94, 0.56, -1.95], "Si168": [-2.73, 0.28, -0.7], "Si152": [-1.39, -2.4, -0.7], "N1": [-2.15, -1.09, -1.56], "N27": [1.23, 0.57, 2.58], "Si99": [-0.94, -0.6, -2.7], "N40": [2.61, 1.33, -0.58], "Si131": [-1.41, 2.63, 0.57], "Si156": [-0.51, -2.43, 1.93], "N11": [2.86, -1.22, 0.75], "H85": [-0.19, -2.93, -1.33], "N2": [0.12, 2.91, 1.5]}, "PBEsol's initial-state changes of the near atoms' lines, with no hole, eV": {"N50 1s": -0.55, "N84 1s": -0.05, "N54 1s": -0.47, "Si118 2p": -0.36, "Si165 2p": -0.58, "Si168 2p": 0.03, "Si152 2p": -0.46, "N1 1s": 0.43, "N27 1s": -0.69, "Si99 2p": -0.12, "N40 1s": -0.89, "Si131 2p": -0.46, "Si156 2p": -0.22, "N11 1s": -0.54, "N2 1s": -0.14}}, {"charge": "−2", "net_spin_moment_mu_B": 0, "place": "5.8 Å into the amorphous Si₃N₄ from interface 1", "new_bonds_angstrom": {"N2–Si265": 1.71, "N27–Si156": 1.81, "N27–Si265": 1.71, "N35–Si111": 1.75, "H85–Si265": 1.45, "N88–Si103": 1.73, "Si111–Si115": 2.34, "Si118–Si265": 2.29}, "broken_bonds_angstrom": {"N2–Si115": 3.06, "N27–Si111": 4.02, "N27–Si118": 3.23, "N35–Si103": 3.4, "N44–Si111": 3.23, "N84–H85": 2.31, "N88–Si156": 3.1}, "atoms_with_a_hole": [{"atom": "Si265", "which": "added", "place": "5.8 Å into the amorphous Si₃N₄ from interface 1", "bonds_angstrom": {"H85": 1.447, "N2": 1.71, "N27": 1.712, "Si118": 2.292}, "iao_charge": 0.87, "Si 2p shift, eV": {"HSE06": -2.49, "r²SCAN": -2.5, "PBEsol": -2.36}, "parts_of_PBEsol's_shift_eV": {"initial_state": -2.15, "final_state": -0.21}}, {"atom": "N84", "which": "3.3 Å from the defect's centre", "place": "6.4 Å into the amorphous Si₃N₄ from interface 2", "bonds_angstrom": {"Si156": 1.61, "Si152": 1.611}, "bond_angles_degrees": [122], "iao_charge": -1.19, "N 1s shift, eV": {"HSE06": -3.39, "r²SCAN": -3.34, "PBEsol": -3.17}, "parts_of_PBEsol's_shift_eV": {"initial_state": -3.12, "final_state": -0.05}, "change_eV": {"HSE06": -3.37, "r²SCAN": -3.37, "PBEsol": -3.13}, "parts_of_PBEsol's_change_eV": {"initial_state": -2.61, "final_state": -0.52}}, {"atom": "Si118", "which": "bonded to the added Si", "place": "6.2 Å into the amorphous Si₃N₄ from interface 1", "bonds_angstrom": {"N30": 1.715, "N11": 1.747, "N40": 1.788, "Si265": 2.292}, "iao_charge": 1.07, "Si 2p shift, eV": {"HSE06": -1.69, "r²SCAN": -1.7, "PBEsol": -1.59}, "parts_of_PBEsol's_shift_eV": {"initial_state": -1.38, "final_state": -0.21}, "change_eV": {"HSE06": -1.7, "r²SCAN": -1.72, "PBEsol": -1.61}, "parts_of_PBEsol's_change_eV": {"initial_state": -1.41, "final_state": -0.2}}], "near_atoms_angstrom": {"Si265": [0.0, 0.0, 0.0], "H85": [-0.31, -0.52, -1.31], "N2": [-0.85, 1.48, 0.11], "N27": [-0.32, -1.33, 1.03], "Si118": [2.26, 0.01, -0.4], "Si156": [-0.43, -2.82, 0.01], "Si111": [-0.36, 2.68, 1.25], "Si131": [-1.84, 2.1, -1.18], "Si151": [0.38, -1.64, 2.59], "N50": [-1.83, 1.03, -2.45], "N40": [2.44, 0.9, -1.94], "N84": [-0.37, -2.81, -1.6], "N11": [2.78, -1.65, -0.6], "N28": [0.16, 1.97, 2.74], "N54": [0.31, -0.79, -3.45], "H95": [-1.96, 0.39, 2.93], "N10": [2.12, -1.85, 2.25]}, "PBEsol's initial-state changes of the near atoms' lines, with no hole, eV": {"N2 1s": -1.39, "N27 1s": -1.21, "Si118 2p": -1.41, "Si156 2p": -1.51, "Si111 2p": -1.31, "Si131 2p": -1.57, "Si151 2p": -1.03, "N50 1s": -1.17, "N40 1s": -0.97, "N84 1s": -2.61, "N11 1s": -1.01, "N28 1s": -0.51, "N54 1s": -1.09, "N10 1s": -0.76}}], "agreement_of_the_functionals_on_the_changes": {"margin": 0.1, "all methods": {"on_each_atom's_sign": {"agree": 6, "disagree": 0}, "on_each_pair's_order": {"agree": 15, "disagree": 0}}, "r²SCAN against HSE06": {"on_each_atom's_sign": {"agree": 6, "disagree": 0}, "on_each_pair's_order": {"agree": 15, "disagree": 0}, "mean_difference": -0.0183, "mean_absolute_difference_as_percent_of_the_mean_size": 1.5, "mean_absolute_difference_in_changes_between_atoms_as_percent_of_their_mean_size": 1.1}, "PBEsol against HSE06": {"on_each_atom's_sign": {"agree": 6, "disagree": 0}, "on_each_pair's_order": {"agree": 15, "disagree": 0}, "mean_difference": 0.0783, "mean_absolute_difference_as_percent_of_the_mean_size": 6.3, "mean_absolute_difference_in_changes_between_atoms_as_percent_of_their_mean_size": 5.4}}, "median minutes for one hole on 32 CPUs, with each functional starting from the last one's orbitals": {"PBEsol": 3.2, "r²SCAN": 3.9, "HSE06": 16.4}, "run_times": ["single points of the ground state in VASP, in PBEsol, then r²SCAN, then HSE06, 4 runs (264 to 265 atoms): 1,697 to 3,114 s each on 32 vCPUs (AMD EPYC, Intel Xeon).", "single points with a core hole in VASP, in PBEsol, then r²SCAN, then HSE06, 20 runs (264 to 265 atoms): 1,031 to 1,923 s each on 32 vCPUs (AMD EPYC, Intel Xeon)."]}